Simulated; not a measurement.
{"formula": "In4Sn2Bi5", "space_group": "C2/m", "property": "Mössbauer parameters", "of": {"nucleus": "119Sn"}, "method": {"name": "r²SCAN+rVV10", "program": "dft", "known_error": "In our tests its isomer shifts missed 27 measured ones by 0.12 mm/s on average, and its splittings were typically a quarter off, and too large for tin(II)."}, "notes": ["The parameters are for atoms at rest. Velocities are for the γ ray of 23.87 keV. The splitting has the sign of eQVzz, for the excited level's tabulated quadrupole moment Q of −132 mb (Stone, IAEA, INDC(NDS)-0833, 2021).", "The isomer shift is against CaSnO₃ or SnO₂, from the density at the nucleus by a straight line that is fitted to the measured shifts of 27 sites. How well it ranks similar crystals hasn't been tested.", "Spin–orbit coupling is left out, which can move the gradients at and beside In, Sn and Bi. In our tests it moved some heavy elements' by next to nothing, and Bi's in Bi₂Se₃ by over half."], "caution": "The crystal's structure or ground state is in some doubt; see the notes after the results.", "values": {"sites": {"Sn": {"isomer_shift_mm_per_s": 2.56, "quadrupole_splitting_mm_per_s": 0.76, "Vzz_1e21_V_per_m2": -9.07, "asymmetry": 0.28, "Vzz_axis": "towards a neighbouring In"}}}, "structure": {"cell": {"a": 9.415, "b": 8.496, "c": 8.909, "beta": 107}, "sites": [["In", "4i", 0.258, 0, 0.3777], ["In", "4i", 0.3437, 0, 0.06], ["Sn", "4i", 0.2958, 0, 0.7215], ["Bi", "2a", 0, 0, 0], ["Bi", "8j", -0.0233, 0.2345, 0.2922]], "relaxed_in": "r²SCAN+rVV10", "starting_structure": "a calculated one from the Alexandria database"}, "ground_state": {"method": "r²SCAN+rVV10", "program": "dft", "energy_above_hull_meV_per_atom": 101, "magnetic_order": "none"}, "notes_on_the_results": {"notes": ["By Löwdin's projections, Sn's valence shell holds 1.53 s and 2.45 p electrons, of which the p orbital along the axis of Vzz holds 0.89 electrons, and the two across it 0.78 each on average. These counts move charge from anions to cations, so they compare only between sites with like neighbours, and to about 0.03 electron. In our tests an imbalance of under 0.2 electron followed the gradient poorly. In a few test crystals an s electron was worth about +3.6 mm/s of shift, and a p electron −0.4.", "The remaining notes are on the crystal's structure and ground state.", "The crystal's relaxation moved far from the starting structure."]}, "run_times": {"this_property": ["r²SCAN+rVV10 single point with electric field gradients, 2 runs (11 atoms): 18 s (300 k-points) and 33 s (600 k-points) on 16 vCPUs (Intel Xeon).", "r²SCAN+rVV10 single point (11 atoms, 300 k-points): 12 s on 16 vCPUs (AMD EPYC).", "Together these used 17 vCPU-minutes."]}}